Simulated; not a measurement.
{"step": "SiF3N(CH3)2* → SiF2N(CH3)2* + F*", "face": "Mo₅Si₃(110)", "about": "Part of a network of reactions for the thermal atomic layer deposition of Mo5Si3 on itself. The slab was cut from the crystal at rev-vdW-DF2's lattice (a = 9.661, c = 4.905 Å), and is 6.8 Å thick, with its lowest 39% of atoms held and Si outermost. In rev-vdW-DF2 it had the lowest surface energy of 18 endings of 3 low-index faces that aren't polar, each in its smallest cell, at chemical potentials midway between those of the film's equilibria with its two neighbouring solids. In rev-vdW-DF2's tests of this slab with Cl, CO and an adatom, a finer k-mesh than the energies' moved an energy of adsorption by up to 0.01 eV (0.7%), a wider cell (where the site was the same) by 0.010 eV (0.5%), and more held layers by 0.11 eV (5.8%), where the percentages are of those energies' mean size.", "method": "Plane-wave PAW DFT in our DFT code. rev-vdW-DF2 made the structures and vibrations, from starts that learned potentials proposed, and r²SCAN+rVV10, optB88-vdW and RPBE are single points on those structures. optB88-vdW is close kin to rev-vdW-DF2, so their agreement shows little, and RPBE has no dispersion, so it binds large fragments too weakly. A star marks what is adsorbed. Each fragment is alone in its cell on a clean face, where a film that grows is crowded and rough. Energies are electronic, with no zero-point energy unless they say so. The slab is Mo30Si24, with its lowest 21 atoms held, in a cell of 1.01 nm² by 25 Å, with a dipole correction. Its k-mesh is 2×2 shifted for structures and 3×3 for energies, which are extrapolated from a Gaussian smearing of 0.2 eV. Each energy had a search for lower electronic states. rev-vdW-DF2's also tested for a magnet, and the other methods have spin only where it found one. Wavenumbers are with the slab held still, so by the reduced mass the stretch of a bond to one of its atoms is too low, by up to about half where that atom is much the lighter. Reactants and products are each at their lowest found, and apart, from runs that aren't among those timed here. For a metal complex that any cycle doses, a whole silane, H2, O2, O3 and N2O, that is only among the forms in which it lands from the gas. Free molecules and solids were relaxed in rev-vdW-DF2 too, in cells and meshes of their own, and each method has one cutoff for them and the slab. Atoms count as bonded within 1.22 times the sum of their covalent radii plus 0.1 Å, and hollows of different stacking aren't told apart.", "search": "The learned potential PET-MAD began 18 scans and 40 guesses with the bonds half made, and refined the lowest. Another learned potential climbed from 32 copies of the lowest tops. DFT tried 4 of the lowest paths, and a lower one may exist. Moves between sites and conformers are taken to be faster than the step. One calculator jumped between all these structures, which is the likely cause of any warning on its trajectory's energy.", "known_errors": ["Against 15 barriers of small molecules on Ru, Rh, Ir and NiAl, derived from measurements (three are those of functionals that match molecular beams, one of them RPBE), the mean absolute error was 0.41 eV (46% of the mean size) in rev-vdW-DF2, 0.50 (55%) in r²SCAN+rVV10, 0.35 (39%) in optB88-vdW and 0.16 (18%) in RPBE. On average rev-vdW-DF2 put the 7 from the gas 0.56 eV (77%) too low, the 5 splittings on the surface 0.29 eV (31%) too low and the 3 recombinations 0.28 eV (22%) too high. In rev-vdW-DF2, 29 differences between them of over 0.2 eV (0.87 on average) were 58% off, and 86% had the right sign. So rev-vdW-DF2 missed our pass mark (0.2 eV and 25%, with differences under 50% off and 85% right in sign). RPBE met it. Trends between faces are barely tested. No measured case had a halogen, a precursor or a large ligand, or was on Mo or a silicide.", "A random 162 steps were searched again on PET-MAD alone, about three times as hard and from another seed. In rev-vdW-DF2 its top was over 0.1 eV lower (about 14% of a typical barrier) in 24, and that much higher in 11. Only 10 of the lower ones were converged saddles that lead to the products, and those were at most 0.5 eV lower.", "As a test of the program alone, VASP made r²SCAN+rVV10 single points on the same structures for 1099 steps of smaller fragments without spin. Its barriers differed from our DFT code's by a mean 0.004 eV (0.6% of their mean size), and by at most 0.03."], "outcome": "The top is a saddle that was converged on DFT's forces, with a negative curvature along its mode. DFT relaxations from its two sides gave the structures before and after it. Those could stop at 0.05 eV/Å, so either may be a shelf and no true minimum.", "top_above_the_reactants_eV": {"rev-vdW-DF2": 0.71, "r²SCAN+rVV10": 0.77, "optB88-vdW": 0.79, "RPBE": 1.38, "range": "0.67 eV, 73% of their mean size (0.08 eV without RPBE)"}, "top_above_the_free_molecule_eV": {"rev-vdW-DF2": 0.25, "r²SCAN+rVV10": 0.25, "optB88-vdW": 0.19, "RPBE": 1.59, "range": "1.40 eV, 246% of their mean size (0.06 eV without RPBE)", "signs": "agree"}, "reaction_energy_eV": {"rev-vdW-DF2": -0.64, "r²SCAN+rVV10": -0.62, "optB88-vdW": -0.56, "RPBE": -0.04, "range": "0.60 eV, 129% of their mean size (0.08 eV without RPBE)", "signs": "agree"}, "rates": {"about": "By transition-state theory, at kT/h over the highest in free energy of the top and the two sides, with no tunnelling, diffusion or count of equivalent paths. Where two fragments meet, a constant is per site, and is to be multiplied by both coverages. The adsorbate's atoms vibrate harmonically on a rigid slab, with imaginary modes and those under 50 cm⁻¹ raised to that, which understates the entropy of what is loosely bound.", "°C": [200, 300, 400], "forward": {"rev-vdW-DF2_zero_point_change_to_the_top_eV": 0.0, "rev-vdW-DF2_prefactor_over_the_top_at_300_°C_per_s": "2.0e+10", "log10_rate_constant_per_s": {"rev-vdW-DF2": [2.7, 4.0, 4.9], "r²SCAN+rVV10": [2.2, 3.6, 4.6], "optB88-vdW": [2.0, 3.4, 4.4], "RPBE": [-4.3, -1.8, 0.0], "range": [7.0, 5.8, 4.9], "range_without_RPBE": [0.7, 0.6, 0.5]}}, "backward": {"rev-vdW-DF2_zero_point_change_to_the_top_eV": 0.0, "rev-vdW-DF2_prefactor_over_the_top_at_300_°C_per_s": "2.4e+12", "log10_rate_constant_per_s": {"rev-vdW-DF2": [-2.1, 0.5, 2.2], "r²SCAN+rVV10": [-2.3, 0.2, 2.0], "optB88-vdW": [-2.0, 0.5, 2.3], "RPBE": [-2.7, -0.1, 1.8], "range": [0.7, 0.6, 0.5], "range_without_RPBE": [0.3, 0.3, 0.3]}}, "from_the_gas": {"about": "Of an ideal gas that is trapped at every collision, and then either leaves or takes this step, on 15 sites a nm².", "collisions_per_site_and_s_at_10_Pa": [7100.0, 6500.0, 6000.0], "log10_chance_per_collision": {"rev-vdW-DF2": [-9.4, -8.8, -8.3], "r²SCAN+rVV10": [-9.4, -8.7, -8.3], "optB88-vdW": [-8.8, -8.3, -7.9], "RPBE": [-23.7, -20.6, -18.4], "range": [14.9, 12.3, 10.5], "range_without_RPBE": [0.6, 0.5, 0.4]}}}, "in_rev-vdW-DF2": {"apart": {"SiF3N(CH3)2*": "no bond to the slab", "SiF2N(CH3)2*": "N to 1 Mo; Si to 2 Mo", "F*": "F to 1 Si"}, "along_the_path": {"before": {"eV_against_the_top_on_the_structures_mesh": -0.62, "parting_Si10–F11_Å": 1.59, "bonded": "no bond to the slab"}, "top": {"eV_against_the_top_on_the_structures_mesh": 0.0, "parting_Si10–F11_Å": 1.7, "bonded": "N to 1 Mo; Si to 1 Si"}, "after": {"eV_against_the_top_on_the_structures_mesh": -0.71, "parting_Si10–F11_Å": 2.7, "bonded": "N to 1 Mo; Si to 1 Si; F to 1 Si"}}, "at_the_top": {"bonds_to_the_slab_Å": {"N5–Mo(s)": [2.42], "Si10–Si(s)": [2.48]}, "own_bonds_Å": {"C1–N5": 1.49, "N5–C6": 1.49, "N5–Si10": 1.82, "Si10–F11": 1.7, "Si10–F12": 1.63, "Si10–F13": 1.66}, "bader_charge_e": -0.34, "bader_charges_e": {"C1": 0.28, "N5": -1.34, "C6": 0.27, "Si10": 2.88, "F11": -0.85, "F12": -0.84, "F13": -0.86}, "work_function_eV": {"clean": 4.92, "with_it": 5.23}, "d_band_centre_of_the_bonded_atoms_when_clean_eV": -0.32, "largest_move_of_a_slab_atom_Å": 0.24, "wavenumbers_cm-1": "84i 41 68 82 140 155 192 197 225 248 279 332 337 361 401 422 473 549 627 771 801 885 987 1072 1086 1137 1197 1382 1407 1412 1433 1434 1450 2895 2926 2958 2991 3030 3041", "structure_Å": "C1 0.00 0.00 2.17; H2 -0.96 -0.41 1.82; H3 0.02 -0.04 3.27; H4 0.07 1.05 1.85; N5 1.12 -0.82 1.61; C6 0.88 -2.21 2.08; H7 1.68 -2.88 1.76; H8 0.81 -2.23 3.18; H9 -0.09 -2.57 1.67; Si10 2.72 -0.24 2.25; F11 2.51 1.44 2.28; F12 2.55 -0.28 3.87; F13 3.65 -1.62 2.26; Mo(s) 1.41 -0.55 -0.78; Si(s) 3.83 0.18 0.08"}}, "notes": ["SiF3N(CH3)2* is taken as it lands from the gas, with no full bond from its Si to the slab. A form with one may be much lower, and may be the one in which it lands on another face.", "In RPBE the reactant lies above the free molecule at this structure, so that method's rates here mean little."], "run_times": ["a search for a fragment's poses with the learned potential PET-MAD (67 atoms): 611 s on 16 vCPUs (AMD EPYC).", "a search for a step's saddles with the learned potential PET-MAD, 2 runs (67 atoms): 884 to 1,331 s each on 16 vCPUs (AMD EPYC).", "rev-vdW-DF2 search for a saddle and its ends in our DFT code, with the learned potential PET-MAD choosing the steps, 3 runs (67 atoms): 261 to 941 s each on 16 vCPUs (AMD EPYC, Intel Xeon).", "rev-vdW-DF2 relaxation of a slab in our DFT code (54 atoms): 20 s on 16 vCPUs (AMD EPYC).", "rev-vdW-DF2 single point on a slab in our DFT code, with a search for lower electronic states, 3 runs (54 to 67 atoms): 17 to 179 s each on 16 vCPUs (AMD EPYC, Intel Xeon).", "r²SCAN+rVV10 single point on a slab in our DFT code, with a search for lower electronic states, 2 runs (54 to 67 atoms): 51 to 131 s each on 16 vCPUs (AMD EPYC).", "optB88-vdW single point on a slab in our DFT code, with a search for lower electronic states, 2 runs (54 to 67 atoms): 41 to 55 s each on 16 vCPUs (AMD EPYC, Intel Xeon).", "RPBE single point on a slab in our DFT code, with a search for lower electronic states, 2 runs (54 to 67 atoms): 28 to 41 s each on 16 vCPUs (AMD EPYC, Intel Xeon).", "searches for saddles and their ends with a learned potential, and not DFT (67 atoms): 11 s on one shared H100.", "rev-vdW-DF2 force constants of an adsorbate by finite differences in our DFT code, 3 runs (67 atoms): 252 to 431 s each on 16 vCPUs (AMD EPYC, Intel Xeon)."]}